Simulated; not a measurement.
{"formula": "HfNi9Zn2", "space_group": "P4/mmm", "property": "relaxed structure and formation energy", "method": {"name": "r²SCAN", "program": "dft", "known_error": "On magnetic metals in our tests, it missed measured formation enthalpies by 0.08 eV per atom and volumes by 2% on average. Its competing phases and elements may have used any of our builds. Put on one zero, their energies agreed within 0.13 meV per atom in nine of ten, but about one magnetic run in fifty ended in another state."}, "notes": ["A learned potential took the relaxation's first steps, and DFT finished it. No distortion of lower symmetry was looked for, except any that an order of spins or orbitals brings, so the crystal may be unstable against one.", "The values with spin–orbit coupling rest on a further run, with no atom moved and the spins started along c. All the others leave it out.", "The hull is built from a list of measured and predicted phases of these elements, in the same method. Most of those were relaxed by a learned potential and then loosely by DFT, which in a few left the potential's cell as it was.", "In our tests the cohesive energies of 22 transition metals missed by 0.4 eV per atom on average, and a compound carries its elements' errors in proportion.", "The states at the Fermi level are averaged over about 0.1 eV.", "A label such as Ni1 counts that element's sites, in the structure's order.", "The formation energy is relative to hcp Hf, ferromagnetic fcc Ni and hcp Zn.", "Our list of phases has no other structure of this formula, so none was compared.", "r²SCAN can give a metal moments that are too large, or that the real one lacks, and can choose the wrong order."], "caution": "Some of these results are doubtful; see the notes after them.", "structure": {"cell": {"a": 3.615, "c": 10.611}, "sites": [["Hf", "1a", 0, 0, 0], ["Ni", "1c", 0.5, 0.5, 0], ["Ni", "2e", 0, 0.5, 0.5], ["Ni", "2h", 0.5, 0.5, 0.3376], ["Ni", "4i", 0, 0.5, 0.178], ["Zn", "2g", 0, 0, 0.3401]], "relaxed_in": "r²SCAN", "before_relaxation": {"source": "a calculated one from the Alexandria database", "space_group": "P4/mmm", "cell": {"a": 3.653, "c": 10.762}, "sites": [["Hf", "1a", 0, 0, 0], ["Ni", "1c", 0.5, 0.5, 0], ["Ni", "2e", 0, 0.5, 0.5], ["Ni", "2h", 0.5, 0.5, 0.337], ["Ni", "4i", 0, 0.5, 0.1763], ["Zn", "2g", 0, 0, 0.3392]]}}, "values": {"formation_energy_eV_per_atom": -0.229, "energy_above_hull_meV_per_atom": 22, "cohesive_energy_eV_per_atom": 4.49, "band_gap_eV": 0.0, "states_at_fermi_level_per_eV_per_atom": 0.6, "unenhanced_sommerfeld_coefficient_mJ_per_K2_per_mol_of_atoms": 1.41, "density_g_per_cm3": 10.03, "volume_Å3_per_atom": 11.55, "magnetic_order": "ferromagnetic", "kind_of_order_is_decided_in_this_method": false, "net_moment_μB_per_formula_unit": 2.85, "formation_energy_with_spin_orbit_eV_per_atom": -0.231, "band_gap_with_spin_orbit_eV": 0.0, "states_at_fermi_level_with_spin_orbit_per_eV_per_atom": 0.6, "dimensions_of_bonding": 3, "is_polar": false, "nearest_neighbours_Å": {"Ni–Ni": 2.48, "Ni–Zn": 2.48, "Hf–Ni": 2.56}, "neighbours": {"Hf": "12 Ni (4 at 2.56 and 8 at 2.61 Å) [cuboctahedron]", "Ni1": "4 Hf at 2.56 Å and 8 Ni at 2.61 Å [cuboctahedron]", "Ni2": "4 Zn at 2.48 Å and 8 Ni (4 at 2.50 and 4 at 2.56 Å) [cuboctahedron]", "Ni3": "8 Ni (4 at 2.48 and 4 at 2.50 Å) and 4 Zn at 2.56 Å [cuboctahedron]", "Ni4": "8 Ni (2 at 2.48, 4 at 2.56 and 2 at 2.61 Å), 2 Zn at 2.50 Å and 2 Hf at 2.61 Å [cuboctahedron]", "Zn": "12 Ni (4 at 2.48, 4 at 2.50 and 4 at 2.56 Å) [cuboctahedron]"}, "shortest_distances_of_other_pairs_Å": {"Zn–Zn": 3.39, "Hf–Zn": 3.61, "Hf–Hf": 3.61}, "lowest_mixture_of_other_formulas": [{"formula": "HfNi3", "space_group": "R-3m", "share_of_atoms": 0.333, "formation_energy_eV_per_atom": -0.498, "structure_is_from": "the Materials Project"}, {"formula": "NiZn", "space_group": "P4/mmm", "share_of_atoms": 0.333, "formation_energy_eV_per_atom": -0.254, "structure_is_from": "the Materials Project"}, {"formula": "Ni", "share_of_atoms": 0.333}], "energy_above_that_mixture_meV_per_atom": 22}, "notes_on_the_results": {"notes": ["The relaxed crystal is itself among the listed phases, one from Alexandria.", "The magnetic order is undecided, since the lowest states are too close to rank with confidence."]}, "run_times": {"relaxation_and_ground_state": ["The learned potential PET-OMat, first guess at the structure, which DFT may not use (12 atoms): 7 s on 4 vCPUs (Intel Xeon).", "r²SCAN single point, 14 runs (12 atoms): from 11 s (324 k-points, light settings) to 75 s (324 k-points, spin-polarised, light settings) on 4 vCPUs (Intel Xeon), summing to 9.9 min.", "r²SCAN single point, 45 runs (spin-polarised): from 10 s (12 atoms, 324 k-points, light settings) to 86 s (24 atoms, 200 k-points, light settings) on 16 vCPUs, summing to 22 min.", "r²SCAN relaxation (12 atoms, 256 k-points, spin-polarised, 6 steps): 10 s on 16 vCPUs (AMD EPYC).", "r²SCAN single point, 2 runs (12 atoms, 324 k-points, spin-polarised, light settings): 1.8 to 3.5 min each on 4 vCPUs (Intel Xeon).", "r²SCAN single point, 4 runs (12 atoms, 324 k-points, spin-polarised, light settings): 36 s to 4.3 min each on 16 vCPUs, summing to 8.6 min.", "r²SCAN single point with band energies (12 atoms, 784 k-points, bands at 164 k-points, spin-polarised): 23 s on 16 vCPUs (AMD EPYC).", "r²SCAN single point with density of states (12 atoms, 128 k-points, 1,024-point k-mesh for the density of states, spin-polarised): 14 s on 16 vCPUs (Intel Xeon).", "r²SCAN+SOC single point with density of states (12 atoms, 128 k-points, 1,024-point k-mesh for the density of states): 47 s on 16 vCPUs (Intel Xeon).", "Together these used 9.6 vCPU-hours."]}}